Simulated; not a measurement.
{"formula": "Rb2ZnNp2S6", "space_group": "C2/m", "property": "refractive index and optical absorption", "method": {"name": "r²SCAN+rVV10 by independent particles, moved to HSE06's gap, without excitons, local fields, phonons or spin–orbit coupling", "program": "dft", "known_error": "We have no test on magnets, and in our tests on 54 other crystals with direct gaps over 1.2 eV, it missed the refractive index measured below the gap by 3% on average."}, "notes": ["Spin–orbit coupling, which is left out, splits a partly filled f shell, and may change the gap and this spectrum markedly.", "The onsets share the error of HSE06's gap. We have no test on such magnets, and in our tests on four magnetic dioxides of actinides HSE06 missed the measured gap by 0.3 eV on average.", "The remaining notes are on the crystal's structure and ground state.", "A partly filled 5f shell has several states in r²SCAN, and a calculation can end in one that is up to 0.1 eV per atom above the lowest, with another gap and another ranking of the magnetic orders.", "The ground state's moments on neptunium are the spins alone, without the orbital moments that spin–orbit coupling brings. The real moments on neptunium, and their order, may be quite different, or they may vanish.", "r²SCAN puts the filled 5f levels of neptunium too high and the empty ones too low, so the real gap may be much wider than r²SCAN's.", "With spin–orbit coupling a gap in r²SCAN+rVV10 is usually too narrow, so it needn't be nearer the real one than the gap without.", "r²SCAN+rVV10 can choose the wrong magnetic order, or give one to a crystal that really has none."], "caution": "Some of these results are doubtful; see the notes after them.", "values": {"refractive_index_at_long_wavelengths": 2.2, "electronic_permittivity": 4.84, "refractive_index_at_589_nm": 2.35, "refractive_index_at_589_nm_by_polarisation": {"nearly perpendicular to the ab plane": 2.13, "at 31° from b": 2.42, "at 31° from a": 2.49}, "birefringence_at_long_wavelengths": 0.253, "birefringence_at_589_nm": 0.361, "abbe_number": null, "onset_of_direct_absorption_at_1_per_μm_eV": 2.47, "onset_above_band_gap_eV": 0.01, "onset_of_direct_absorption_at_10_per_μm_eV": 3.37, "direct_absorption_at_589_nm_per_μm": 0, "efficiency_of_an_ideal_solar_cell_0.5_μm_thick_by_direct_absorption_percent": 12.3}, "structure": {"cell": {"a": 6.666, "b": 12.107, "c": 8.09, "beta": 105.84}, "sites": [["Rb", "4g", 0, 0.1572, 0], ["Zn", "2c", 0, 0, 0.5], ["Np", "4h", 0, 0.3342, 0.5], ["S", "4i", 0.2433, 0, 0.3315], ["S", "8j", 0.2334, 0.1738, 0.6921]], "relaxed_in": "r²SCAN+rVV10", "starting_structure": "a calculated one from the Alexandria database"}, "ground_state": {"method": "r²SCAN+rVV10", "program": "dft", "energy_above_hull_meV_per_atom": 88, "magnetic_order": "antiferromagnetic"}, "notes_on_the_results": {"notes": ["Every transition is moved up by 1.32 eV, which makes the least direct gap 2.47 eV, as in HSE06. That is also its band gap, to within 0.02 eV.", "The transition across r²SCAN+rVV10's least direct gap is forbidden or nearly so: its Kane energy 2|p|²/m is under 0.01 eV. The first transition at that point whose mean Kane energy is 1 eV or more lies 2.86 eV higher.", "Some polarisation reaches 1 per μm at 2.47 eV, and at 2.82 eV all of them do, a spread of 0.35 eV. The first polarisation lies at 28° from b and the last at 40° from c, 66° apart. In between, the strongest absorption falls back to 1.7 per μm, at 2.72 eV.", "Up to 9 eV, the mean ε₂, smoothed by 0.1 eV, has peaks of 0.85 at 2.6 eV and 5.1 at 5.6 eV.", "The mean index rises by 0.1953 from 656 to 486 nm, for an Abbe number of 6.9, which doesn't count, since the crystal absorbs at or near those wavelengths.", "Sunlight (AM1.5G) offers 6.8 mA/cm² above the band gap of 2.46 eV, of which a film 500 nm thick on a mirror, with no reflection at its front, absorbs 6.2. With only the radiative loss of a perfect absorber with that gap, a film's efficiency would be 12.3%. That is as uncertain as the absorption near the edge.", "The shift exceeds the gap that it corrects, so the strength of the absorption near the edge is uncertain. Where that absorption is strong, the index is uncertain too, even at long wavelengths. In a magnet one shift for all transitions is crude, and those within an ion's own shell, which colour many such crystals, are missing. With Np, spin–orbit coupling could lower the edge by anything from almost nothing to about 1.2 eV, and no value from this spectrum is corrected for that. If p, d or f levels of Np form a band edge, spin–orbit coupling mixes them, which can brighten a weak or forbidden transition, though not one that parity forbids, and can shrink the spread between polarisations. r²SCAN+rVV10 misplaces the f levels of Np, so the transitions from or to them are unreliable."]}, "run_times": {"this_property": ["HSE06 single point with band energies, 2 runs (22 atoms, 18 k-points, bands at 7 k-points, spin-polarised): 10 to 36 min each on 32 vCPUs (Intel Xeon).", "PBEsol+U single point, 2 runs (22 atoms, 6 k-points, spin-polarised): 33 s to 3.0 min each on 4 vCPUs (Intel Xeon).", "PBEsol+U search for the lowest filling of the orbitals (22 atoms, 6 k-points, spin-polarised, light settings): 6.8 min on 4 vCPUs (Intel Xeon).", "r²SCAN+rVV10 single point with independent-particle optics, with its SCF unconverged (22 atoms, 96 k-points, 159 empty bands, spin-polarised): 8.0 min on 16 vCPUs (Intel Xeon).", "r²SCAN+rVV10 single point with independent-particle optics (22 atoms, 96 k-points, 159 empty bands, k·p interpolation between the k-points, spin-polarised): 36 min on 32 vCPUs (Intel Xeon).", "r²SCAN+rVV10 single point with independent-particle optics (22 atoms, 96 k-points, 1 k-point for the optics, 83 empty bands, spin-polarised): 25 min on 16 vCPUs (Intel Xeon).", "Together these used 53 vCPU-hours."]}}